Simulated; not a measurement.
{"formula": "K2Ce3S6", "space_group": "C2/m", "property": "band gap", "method": {"name": "HSE06, without phonons or spin–orbit coupling", "program": "dft", "known_error": "We have no test on such magnets, and in our tests on 44 magnetic insulators of 3d metals HSE06 missed the measured gap by 0.7 eV on average."}, "notes": ["Coordinates of k are in the reciprocal axes of the conventional cell.", "The remaining notes are on the crystal's structure and ground state.", "r²SCAN leaves the 4f electron of trivalent Ce at the Fermi level, which can make an insulator a metal. A partly filled 4f shell has several states in r²SCAN, and a calculation can end in one that is up to 0.1 eV per atom above the lowest.", "r²SCAN+rVV10 can give a metal moments that are too large, or that the real one lacks, and can choose the wrong order."], "caution": "The crystal's structure or ground state is in some doubt; see the notes after the results.", "values": {"band_gap_eV": 1.37, "gap_type": "direct", "valence_top_at": "zone-boundary point k = (0, 0, 0.5)", "conduction_bottom_at": "zone-boundary point k = (0, 0, 0.5)", "least_direct_gap_eV": 1.37, "sizes_of_the_largest_moments_within_atomic_spheres_μB": {"Ce": 0.98}}, "structure": {"cell": {"a": 7.2, "b": 12.464, "c": 7.682, "beta": 108.09}, "sites": [["K", "4g", 0, 0.1673, 0], ["Ce", "2c", 0, 0, 0.5], ["Ce", "4h", 0, 0.3345, 0.5], ["S", "4i", 0.2626, 0, 0.2983], ["S", "8j", 0.2312, 0.1686, 0.7003]], "relaxed_in": "r²SCAN+rVV10", "starting_structure": "a calculated one from the Alexandria database"}, "ground_state": {"method": "r²SCAN+rVV10", "program": "dft", "energy_above_hull_meV_per_atom": 30, "band_gap_eV": 0.0, "magnetic_order": "ferromagnetic", "kind_of_order_is_decided_in_this_method": false}, "notes_on_the_results": {"notes": ["Both edges belong to the majority spin.", "The valence bands are as high at Γ, to within 0.01 eV.", "The structure was relaxed as a metal's, since r²SCAN+rVV10 leaves it no gap.", "The remaining notes are on the crystal's structure and ground state.", "The magnetic order is undecided, since the lowest states are too close to rank with confidence."]}, "run_times": {"this_property": ["HSE06 single point with band energies, 2 runs (11 atoms, 48 k-points, spin-polarised): 35 min (bands at 5 k-points) and 36 min (bands at 8 k-points) on 16 vCPUs (Intel Xeon)."]}}